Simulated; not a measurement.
{"formula": "Gd(CN2)Cl", "space_group": "P2_1/m", "property": "relaxed structure and formation energy", "method": {"name": "r²SCAN", "program": "dft", "known_error": "On compounds other than oxides and halides in our tests, it missed measured formation enthalpies by 0.06 eV per atom and volumes by 1.6% on average. Its competing phases and elements may have used any of our builds. Put on one zero, their energies agreed within 0.13 meV per atom in nine of ten, but about one magnetic run in fifty ended in another state."}, "notes": ["A learned potential took the relaxation's first steps, and DFT finished it. No distortion of lower symmetry was looked for, except any that an order of spins or orbitals brings, so the crystal may be unstable against one.", "The hull is built from a list of measured and predicted phases of these elements, in the same method. Most of those were relaxed by a learned potential and then loosely by DFT, which in a few left the potential's cell as it was.", "A label such as N1 counts that element's sites, in the structure's order.", "Our list of phases has no other structure of this formula, so none was compared.", "Its gap is called direct or indirect in the zone of the magnetic cell, which is twice as large as the crystal's primitive cell and folds its bands.", "The gap in r²SCAN is typically 20 to 30% too narrow, by our tests.", "r²SCAN can choose the wrong magnetic order, or give one to a crystal that really has none."], "values": {"formation_energy_eV_per_atom": -1.366, "energy_above_hull_meV_per_atom": 0, "cohesive_energy_eV_per_atom": 5.87, "band_gap_eV": 3.21, "gap_is_direct": false, "least_direct_gap_eV": 3.24, "density_g_per_cm3": 5.29, "volume_Å3_per_atom": 14.6, "magnetic_order": "antiferromagnetic", "kind_of_order_is_decided_in_this_method": true, "net_moment_μB_per_formula_unit": 0.0, "dimensions_of_bonding": 3, "is_polar": false, "nearest_neighbours_Å": {"C–N": 1.21, "Gd–N": 2.45, "Gd–Cl": 2.89}, "neighbours": {"Gd": "5 N (2 at 2.45, 2 at 2.49 and 1 at 2.58 Å) and 4 Cl (2 at 2.89, 1 at 2.96 and 1 at 3.36 Å)", "C": "2 N at 1.21 and 1.24 Å (179° apart)", "N1": "1 C at 1.24 Å and 3 Gd (2 at 2.49 and 1 at 2.58 Å)", "N2": "1 C at 1.21 Å and 2 Gd at 2.45 Å", "Cl": "4 Gd (2 at 2.89, 1 at 2.96 and 1 at 3.36 Å)"}, "shortest_distances_of_other_pairs_Å": {"Gd–C": 3.1, "Gd–Gd": 3.75}, "lowest_mixture_of_other_formulas": [{"formula": "Gd2(CN2)3", "space_group": "C2/m", "share_of_atoms": 0.733, "formation_energy_eV_per_atom": -0.894, "structure_is_by_analogy": true}, {"formula": "GdCl3", "space_group": "P6_3/m", "share_of_atoms": 0.267, "formation_energy_eV_per_atom": -2.603, "structure_is_from": "the Materials Project"}], "energy_above_that_mixture_meV_per_atom": -17}, "structure": {"cell": {"a": 5.32, "b": 3.75, "c": 7.397, "beta": 98.35}, "sites": [["Gd", "2e", 0.1607, 0.25, 0.234], ["C", "2e", 0.3522, 0.25, 0.8574], ["N", "2e", 0.1267, 0.25, 0.8825], ["N", "2e", 0.5734, 0.25, 0.837], ["Cl", "2e", 0.7522, 0.25, 0.4667]], "relaxed_in": "r²SCAN", "before_relaxation": {"source": "a calculated one, made by putting other elements into a structure from the Materials Project or the Crystallography Open Database and relaxing it with the learned potential PET-OMat", "space_group": "P2_1/m", "cell": {"a": 5.365, "b": 3.75, "c": 7.492, "beta": 98.88}, "sites": [["Gd", "2e", 0.1647, 0.25, 0.2345], ["C", "2e", 0.3501, 0.25, 0.8568], ["N", "2e", 0.1254, 0.25, 0.882], ["N", "2e", 0.571, 0.25, 0.8362], ["Cl", "2e", 0.7525, 0.25, 0.4702]]}}, "notes_on_the_results": {"notes": ["Through its 5 N and 4 Cl, Gd shares faces with 2 Gd, edges with 6 Gd, and corners with 2 Gd. That count leaves out C.", "The formation energy is relative to ferromagnetic hcp Gd, graphite, N₂ molecules and Cl₂ molecules.", "The relaxed crystal is itself among the listed phases, one built by analogy with a form of LaCN₂Cl."]}, "run_times": {"relaxation_and_ground_state": ["The learned potential PET-OMat, first guess at the structure, which DFT may not use (10 atoms): 10 s on 4 vCPUs (AMD EPYC).", "r²SCAN single point, 16 runs (spin-polarised): from 10 s (10 atoms, 60 k-points) to 39 s (10 atoms, 288 k-points) on 4 vCPUs (Intel Xeon), summing to 4.6 min.", "r²SCAN single point, 4 runs (20 atoms, 36 k-points, spin-polarised, light settings): 5 to 13 s each on 16 vCPUs (Intel Xeon), summing to 32 s.", "r²SCAN single point (20 atoms, 144 k-points, spin-polarised): 3 s on one H100 GPU.", "r²SCAN relaxation (10 atoms, 60 k-points, spin-polarised, 7 steps): 22 s on 4 vCPUs (Intel Xeon 6975P-C).", "r²SCAN single point with band energies (20 atoms, 144 k-points, bands at 131 k-points, spin-polarised): 55 s on 16 vCPUs (AMD EPYC).", "r²SCAN single point with band energies (20 atoms, 144 k-points, bands at 46 k-points, spin-polarised): 3.2 min on 4 vCPUs (Intel Xeon Platinum 8124M).", "Together these used 57 vCPU-minutes and 3 s of an H100."]}}